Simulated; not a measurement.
{"formula": "Cd0.864Ge0.136Se", "space_group": "P6_3mc", "property": "random alloy", "of": {"alloy": "Cd1-xGexSe", "x": 0.136}, "method": {"name": "r²SCAN+rVV10 on a special quasirandom cell of 88 atoms, at 0 K and without the entropy of mixing; the gap is HSE06's without spin–orbit coupling, self-consistent on one k-point, plus what a dense mesh adds in the end members, and with degenerate band edges averaged", "program": "The DFT code, and icet 4.0 for the arrangement", "known_error": "In our tests on 14 alloys of tetrahedral semiconductors, the gap (with spin–orbit coupling, where that was calculated) was on average 0.2 eV narrower than the measured one (mostly at low temperature)."}, "notes": ["The gap with spin–orbit coupling is HSE06's, less the 0.11 eV that the coupling takes from the end members' gaps in r²SCAN+rVV10, in proportion.", "The distances are means over each shared site's 4 nearest atoms.", "The formation energy is relative to hcp Cd, diamond Ge and trigonal Se.", "Our list of phases has no other structure of this formula, so none was compared.", "Coordinates of k are in the reciprocal axes of the conventional cell."], "caution": "Some of these results are doubtful; see the notes after them.", "structure": {"cell": {"a": 4.342, "c": 6.933}, "sites": [[{"Cd": 0.864, "Ge": 0.136}, "2b", "1/3", "2/3", 0], ["Se", "2b", "1/3", "2/3", 0.3792]], "relaxed_in": "r²SCAN+rVV10", "starting_structure": "one between the relaxed CdSe and GeSe, both begun in the structure of CdSe, which is a measured one from the Crystallography Open Database"}, "values": {"band_gap_eV": 1.24, "band_gap_with_spin_orbit_eV": 1.13, "gap_type": null, "bowing_at_this_x_eV": null, "end_members_gaps_in_this_structure_eV": {"CdSe": 1.58}, "mixing_energy_meV_per_atom": 25.5, "interaction_parameter_eV_per_shared_site": 0.433, "formation_energy_eV_per_atom": -0.603, "density_g_per_cm3": 5.46, "volume_Å3_per_atom": 28.27, "volume_above_vegards_law_percent": -0.6, "mean_nearest_neighbour_distances_Å": {"Cd–Se": 2.65, "Ge–Se": 2.69}}, "ground_state": {"method": "r²SCAN+rVV10", "program": "dft", "energy_above_hull_meV_per_atom": 57}, "notes_on_the_results": {"notes": ["The valence top has only 9% of its weight near k = (0.09, 0.09, 0), unlike an end member's, so the gap counts as neither direct nor indirect. It may be narrower in a larger cell.", "The bowing has no value, since the end members' structures differ too much. Taken as they stand, the gaps would give 6.32 eV.", "That figure is of the gap from near k = (0.09, 0.09, 0) to Γ, which is 1.81 eV in CdSe and 3.14 in GeSe.", "In the form that it relaxes to, GeSe has a gap of 1.12 eV.", "GeSe keeps this space group, but differs much from CdSe in its atoms' places or its cell's shape, and the mixing energy and Vegard's law are taken from that form.", "By a learned potential, GeSe would distort in this structure and gain 96 meV per atom. Its energy and volume leave that out, while the alloy's cell was free to distort, so the mixing energy may be too low, and the departure from Vegard's law may be the distortion's.", "Among measured and predicted phases the hull is of CdSe (P6_3mc) and GeSe (R-3m), and lies 32 meV per atom below those end members.", "The structure is the supercell's average, in CdSe's symmetry, and the atoms lie up to 0.75 Å from its sites. A learned potential took the relaxation's first steps, and DFT finished it.", "The GeSe on the hull lies 29 meV per atom below a measured form, which is in space group Pnma (COD 1528768)."]}, "run_times": {"this_property": ["r²SCAN+rVV10 single point, 7 runs (4 atoms): from 6 s (486 k-points) to 17 s (176 k-points) on 4 vCPUs (AMD EPYC), summing to 71 s.", "r²SCAN+rVV10 relaxation, 4 runs (4 atoms): from 6 s (108 k-points, 5 steps) to 15 s (245 k-points, 11 steps) on 4 vCPUs (AMD EPYC), summing to 39 s.", "r²SCAN+rVV10 relaxation (88 atoms, 2×2×2 k-mesh, 9 steps): 6.2 min on 16 vCPUs (AMD EPYC).", "r²SCAN+rVV10 single point with band energies, 6 runs (4 atoms): from 7 s (108 k-points, bands at 3 k-points) to 16 s (294 k-points, bands at 118 k-points) on 4 vCPUs, summing to 65 s.", "r²SCAN+rVV10 single point with band energies (88 atoms, 1 k-point, bands at 4 k-points): 89 s on 16 vCPUs (AMD EPYC).", "The learned potential PET-MAD, first guess at the structure, which DFT may not use (4 atoms): 11 s on 4 vCPUs (AMD EPYC).", "The learned potential PET-MAD, relaxations of the shaken end members, with the choice of their supercell (88 atoms): 2.4 min on 4 vCPUs (Intel Xeon).", "HSE06 single point with band energies, 4 runs (4 atoms, bands at 5 k-points): from 21 s to 26 s (both of those: 22 k-points) on 16 vCPUs (AMD EPYC), summing to 95 s.", "icet and the learned potential PET-MAD, search for a special quasirandom structure, and its relaxation to start DFT from (88 atoms): 80 s on 4 vCPUs (Intel Xeon).", "r²SCAN+rVV10+SOC single point with band energies, 2 runs (4 atoms, 22 k-points, bands at 5 k-points): 14 to 20 s each on 4 vCPUs (AMD EPYC).", "HSE06 single point with unfolded bands (88 atoms, 1 k-point, bands at 2 k-points): 39 min on 32 vCPUs (AMD EPYC).", "Together these used 24 vCPU-hours.", "Its runs, timed or not, include those on its pure end members."]}}